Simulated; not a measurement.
{"formula": "Ag3InS3", "space_group": "P2_1/c", "property": "Bader charges", "method": {"name": "r²SCAN, with Bader's analysis of the density", "program": "our DFT code", "known_error": "In our tests on over 100 crystals, our DFT code's and VASP's mean charges of an element differed by 0.01 e in the median, and by about 0.3 e at most, in perchlorates, where our DFT code's match a calculation with all the electrons."}, "notes": ["Sites are numbered by element in the order of the structure's list, and are given only where an element's atoms differ by 0.05 e or more.", "A Bader charge is not an oxidation state: in a salt it's usually smaller, and in an alloy it also counts how the atoms share the space.", "Our own script averages the atoms' charges, and gives any maximum of the density on a bond between two like atoms of a non-metal or metalloid to those atoms.", "The remaining notes are on the crystal's structure and ground state.", "r²SCAN puts Cu's and Ag's filled d levels too high, so such a compound's gap is typically 0.6 to 1.1 eV too narrow, and can close."], "caution": "The crystal's structure or ground state is in some doubt; see the notes after the results.", "values": {"mean_charges_e": {"Ag": 0.4, "In": 1.33, "S": -0.84}, "charges_of_unlike_sites_e": {"Ag1": 0.36, "Ag2": 0.41, "Ag3": 0.43, "S1": -0.89, "S2": -0.83, "S3": -0.81}, "mean_basin_volumes_Å3": {"Ag": 20.0, "In": 18.2, "S": 25.0}}, "structure": {"cell": {"a": 6.434, "b": 6.549, "c": 14.557, "beta": 88.84}, "sites": [["Ag", "4e", 0.0434, 0.0937, 0.3021], ["Ag", "4e", 0.3464, 0.7027, 0.6977], ["Ag", "4e", 0.3131, 0.0701, 0.5855], ["In", "4e", 0.1697, 0.6076, 0.4214], ["S", "4e", 0.2225, 0.0443, 0.0772], ["S", "4e", 0.2788, 0.5382, 0.9187], ["S", "4e", 0.2758, 0.0583, 0.7738]], "relaxed_in": "r²SCAN", "starting_structure": "a calculated one from the Alexandria database"}, "ground_state": {"method": "r²SCAN", "program": "our DFT code", "energy_above_hull_meV_per_atom": 50, "magnetic_order": "none"}, "notes_on_the_results": {"notes": ["The remaining notes are on the crystal's structure and ground state.", "The crystal's relaxation moved far from the starting structure."]}, "run_times": {"this_property": ["Our DFT code, r²SCAN single point with Bader charges (28 atoms, 64 k-points): 42 s on 16 vCPUs (Intel Xeon)."]}}